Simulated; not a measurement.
{"formula": "InSn2Sb3", "space_group": "I4/mmm", "property": "optical response and colour of a metal", "method": {"name": "r²SCAN+rVV10", "program": "dft", "known_error": "In our tests on 21 metals, its reflectance near 633 nm missed the measured one by 4 percentage points in the median, but by 19 to 28 in copper, TiN and AuAl₂, and in an earlier test by 38 in VN."}, "notes": ["The spectrum is that of independent particles, without local fields or spin–orbit coupling. The free electrons' damping isn't calculated, but taken as 0.1 eV. The transitions between bands are smeared by 0.1 eV, and their lifetimes, which would smooth peaks and dips, are left out.", "A reflectance is a flat surface's at normal incidence, and the colour is that of its mirror reflection in daylight. They and ε are means over polarisations. The film is free-standing and has that mean ε, and the sunlight is AM1.5G. The sphere is far smaller than the wavelength, and a value for a range is a mean over photon energy.", "The lowest plasmon is taken as the first energy at which ε₁ rises through zero with an ε₂ under 2, or under 5 if that zero is sharp. The strongest peak of energy loss can lie far higher. Over 8 eV ε₁ often grazes zero, so the plasmon can be many eV wide, and another zero could have counted. Its energy hasn't been tested against measurement."], "values": {"unscreened_plasma_energy_of_free_electrons_eV": 7.44, "least_unscreened_plasma_energy_over_polarisations_eV": 7.17, "polarisation_of_plasmon_and_onset": "none, as they are those of the mean ε", "lowest_plasmon_eV": 14.31, "interband_onset_eV": null, "reflectance_percent": {"450 nm": 81, "550 nm": 82, "633 nm": 79, "650 nm": 79}, "permittivity_at_633_nm": {"ε1": -29, "ε2": 29}, "interband_ε2": {"0.5 eV": 48, "0.75 eV": 37, "1 eV": 62, "1.25 eV": 66, "1.5 eV": 46, "2 eV": 27, "3 eV": 7.6, "5 eV": 3.6}, "plasmonic_quality_−ε1/ε2_at_633_nm": 1.0, "colour_CIELAB": {"L*": 92, "a*": -1, "b*": 0, "C*": 1}, "sunlight_absorbed_by_an_opaque_piece_percent": 19, "daylight_through_a_10_nm_film_percent": 13, "width_of_hyperbolic_range_eV": 0.0, "absorption_of_a_small_sphere_in_water_um2_per_um3": {"400 to 700 nm": 6.9, "700 to 1350 nm": 2.0}, "mean_interband_ε2_from_800_to_2500_nm": 53}, "structure": {"cell": {"a": 4.308, "c": 18.235}, "sites": [["In", "2a", 0, 0, 0], ["Sn", "4e", 0, 0, 0.3327], ["Sb", "2b", 0, 0, 0.5], ["Sb", "4e", 0, 0, 0.1663]], "relaxed_in": "r²SCAN+rVV10", "starting_structure": "a calculated one from the Alexandria database"}, "ground_state": {"method": "r²SCAN+rVV10", "program": "dft", "energy_above_hull_meV_per_atom": 52, "magnetic_order": "none"}, "notes_on_the_results": {"notes": ["The free electrons' plasma energy is 7.44 eV (7.6 across c and 7.2 along c). With the transitions between bands, the lowest plasmon lies at 14.31 eV, where the mean ε₁ rises through zero and ε₂, with the free electrons' part, is 0.22.", "Up to 8 eV, the mean ε₂ of the transitions between bands has local peaks of 74 at 1.2 eV and 6.0 at 5.8 eV. It is already over 1 at 0.3 eV, the lowest energy that is looked at, so no onset is given. A clear window, in which it stays under 1 just above the plasmon, is looked for only where the plasmon lies under 5 eV.", "At 633 nm, depending on the polarisation, it reflects 81% across c and 76% along c, a contrast of 4 points by the unrounded values.", "Between 0.5 and 5 eV, a small sphere of it in water absorbs with its most prominent peak at 4.63 eV, where its cross-section for each volume is 266 μm² per μm³ and ε is −3.4 + 1.8i. The sphere's plasmon needs ε₁ near −3.5 and a small ε₂."]}, "run_times": {"this_property": ["r²SCAN+rVV10 single point with independent-particle optics (6 atoms, 400 k-points, 200-point k-mesh for the optics, 92 bands, k·p interpolation between the k-points): 59 s on 4 vCPUs (AMD EPYC)."]}}